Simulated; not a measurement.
{"formula": "CsReBr4", "space_group": "Pbca", "property": "magnetic ground state among collinear orders", "method": {"name": "r²SCAN+rVV10", "program": "dft", "known_error": "On insulators without a U in our tests, it told rightly whether a magnet has a net moment or is an antiferromagnet in 124 of 135, missed measured ordered moments by 0.4 μB on average, and gave an order to 9 of 22 that really have none. Its competing phases and elements may have used any of our builds. Put on one zero, their energies agreed within 0.13 meV per atom in nine of ten, but about one magnetic run in fifty ended in another state."}, "notes": ["The moments are spins alone, and a site's is that within a sphere whose radius is about 0.4 of its atom's shortest bond. That holds only a third to three quarters of a 4d or 5d ion's spin.", "The values with spin–orbit coupling rest on a further run, with no atom moved and the spins started along c. All the others leave it out.", "Without a U, the gap in r²SCAN+rVV10 of a compound with moments on an open d shell can be several times too narrow.", "The magnetic orders were compared without spin–orbit coupling, which is strong on Re, and can change which is lowest."], "caution": "Some of these results are doubtful; see the notes after them.", "values": {"magnetic_order": "antiferromagnetic", "kind_of_order_is_decided_in_this_method": true, "net_moment_μB_per_formula_unit": 0.0, "site_moments_μB": {"Re": [0.67, -0.67]}, "with_spin_orbit": {"sizes_of_spin_moments_μB": {"Re": 0.65}}, "without_it_on_the_same_k_points": {"sizes_of_spin_moments_μB": {"Re": 0.67}}, "list_of_orders": [{"order": "the ground state's order (spins opposed in all of the Re–Re pairs at 2.26 Å, none at 6.87 Å and all at 7.29 Å)", "energy_meV_per_magnetic_atom": -97}, {"order": "spins opposed in all of the Re–Re pairs at 2.26 Å, all at 6.87 Å and all at 7.29 Å", "energy_meV_per_magnetic_atom": -97}, {"order": "spins opposed in all of the Re–Re pairs at 2.26 Å, all at 6.87 Å and half at 7.29 Å", "energy_meV_per_magnetic_atom": -96}, {"order": "spins opposed in all of the Re–Re pairs at 2.26 Å, half at 6.87 Å and half at 7.29 Å", "energy_meV_per_magnetic_atom": -96}, {"order": "parallel spins", "energy_meV_per_magnetic_atom": 0}]}, "structure": {"cell": {"a": 10.314, "b": 12.296, "c": 12.778}, "sites": [["Cs", "8c", 0.1753, 0.1998, 0.1398], ["Re", "8c", 0.0599, 0.0156, 0.4286], ["Br", "8c", 0.0304, 0.2139, 0.3964], ["Br", "8c", 0.0868, 0.0094, 0.7245], ["Br", "8c", 0.1482, 0.6647, 0.8803], ["Br", "8c", 0.2206, 0.5587, 0.4972]], "relaxed_in": "r²SCAN+rVV10", "starting_structure": "a measured one from the Crystallography Open Database"}, "ground_state": {"method": "r²SCAN+rVV10", "program": "dft", "energy_above_hull_meV_per_atom": 52}, "notes_on_the_results": {"notes": ["By their coarse meshes of k-points, the list's energies can be several meV off.", "Spins are opposed in all of the Re–Re pairs at 2.24 Å. The spins form alternating (100) layers, 1.2 to 3.9 Å apart.", "This is the lowest state found from 31 collinear starts. The list's distances and energies, per Re, are from rougher runs with fewer k-points, on the structure relaxed from parallel spins. With the two compared states relaxed and with the full k-points, this state lies 100 meV per Re below parallel spins. The list leaves out further states, from −96 up."]}}